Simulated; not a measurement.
{"formula": "MgCdO2", "space_group": "Cm", "property": "elastic stiffness", "method": {"name": "r²SCAN, from the stresses under strains of about 1% with the atoms relaxed, at 0 K", "program": "dft", "known_error": "In our tests of r²SCAN on semiconductors and insulators without moments, the bulk modulus was typically 6% from the measured one (167 crystals), and the shear modulus 4%, mostly too high (57)."}, "notes": ["The constants are the independent ones, in Voigt's notation, with x along a and y in the plane of a and b.", "The first three moduli are a polycrystal's, as Hill's means of Reuss's and Voigt's bounds, and they give the sound speeds and the Debye temperature. The hydrostatic bulk modulus is a single crystal's, in the limit of zero pressure. The minimum conductivity is Cahill's estimate of what vibrations alone would carry in the same solid fully disordered, at high temperature, and isn't the crystal's.", "An elastically stable crystal can still have unstable vibrations.", "The remaining notes are on the crystal's structure and ground state.", "The gap of an oxide of Zn, Cd, In or tetravalent Sn in r²SCAN is often half the real one."], "caution": "Some of these results are doubtful; see the notes after them.", "values": {"bulk_modulus_GPa": 113, "shear_modulus_GPa": 31.2, "young_modulus_GPa": 85.7, "poisson_ratio": 0.37, "elastically_stable": true, "elastic_constants_GPa": {"C11": 180, "C12": 68.2, "C13": 91.9, "C22": 166, "C23": 95.8, "C33": 164, "C44": 41.8, "C55": 36.5, "C66": 21.4, "C15": 3.8, "C25": 13.3, "C35": -23.6, "C46": 13.9}, "density_g_per_cm3": 5.06, "hydrostatic_bulk_modulus_GPa": 113, "bulk_modulus_bounds_GPa": [113, 113], "shear_modulus_bounds_GPa": [25.5, 36.8], "universal_anisotropy_index": 2.2, "bulk_over_shear_modulus": 3.63, "young_moduli_along_x_y_z_GPa": [120, 87.4, 63.4], "linear_compressibilities_along_x_y_z_per_TPa": [3.03, 3.37, 2.45], "longitudinal_sound_speed_km_per_s": 5.53, "transverse_sound_speed_km_per_s": 2.48, "mean_sound_speed_km_per_s": 2.8, "debye_temperature_K": 347, "minimum_lattice_thermal_conductivity_W_per_m_K": 1.0}, "structure": {"cell": {"a": 11.229, "b": 3.363, "c": 5.952, "beta": 99.67}, "sites": [["Mg", "2a", 0, 0, 0], ["Mg", "2a", 0.2581, 0, 0.7583], ["Cd", "2a", 0.5074, 0, 0.5137], ["Cd", "2a", 0.7488, 0, 0.2342], ["O", "2a", 0.0811, 0, 0.7308], ["O", "2a", 0.3088, 0, 0.4593], ["O", "2a", 0.549, 0, 0.1668], ["O", "2a", 0.8222, 0, 0.9148]], "relaxed_in": "r²SCAN", "starting_structure": "a calculated one from the Alexandria database"}, "ground_state": {"method": "r²SCAN", "program": "dft", "energy_above_hull_meV_per_atom": 121, "magnetic_order": "none"}, "notes_on_the_results": {"notes": ["The crystal is so anisotropic that its polycrystal's shear modulus, and what follows from that, is only a rough guide.", "The remaining notes are on the crystal's structure and ground state.", "Another structure of this formula, one from OQMD in space group R-3m, lies 62 meV per atom below the crystal."]}, "run_times": {"this_property": ["r²SCAN relaxation in a fixed cell for the elastic constants, 5 runs (8 atoms, 160 k-points): from 17 s (2 steps) to 28 s (4 steps) on 4 vCPUs (AMD EPYC), summing to 2.1 min.", "r²SCAN relaxation in a fixed cell for the elastic constants, 4 runs (8 atoms, 160 k-points, 4 steps): 15 to 20 s each on 16 vCPUs (AMD EPYC), summing to 69 s.", "Together these used 27 vCPU-minutes."]}}